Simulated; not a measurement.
{"formula": "RbAg3S2", "space_group": "C2/m", "property": "point defect", "of": {"defect": "Sr on Ag's site", "site": ["Ag", "4i", 0.4025, 0, 0.3493]}, "method": {"name": "r²SCAN supercell at one k-point, searched from several starting structures in PBEsol, corrected for its size, and set against HSE06's band edges", "program": "VASP 6.6.1, with our DFT code for the band edges and the permittivity, and pydefect 0.10.1 for the correction"}, "notes": ["Charges from +1 to −1 were calculated, in a supercell of 48 atoms whose images lie 9.8 Å apart. There, at one mean-value k-point, away from Γ, VASP relaxed twelve defect structures with PBEsol, and then, with r²SCAN, the best at each charge that the defect held. A relaxation stops, often at its first step in the second functional, once it is predicted to gain under 4 meV more in the first or 8 meV in the second, and that gain is counted. One that runs out of steps may have up to 50 meV left. The size correction (after Kumagai and Oba) uses a static permittivity of 10.2 to 16.2 by axis. Of three sites it is on the one that is lowest at a charge of +1, by 0.03 and 0.11 eV in PBEsol. Its other charges were started only there, and on another site its levels may differ.", "Only the nearest neighbours are listed, so longer bonds may be left out.", "The remaining notes are on the crystal's structure and ground state.", "r²SCAN puts Cu's and Ag's filled d levels too high, so such a compound's gap is typically 0.6 to 1.1 eV too narrow, and can close."], "caution": "Some of these results are doubtful; see the notes after them.", "values": {"stable_charges": null, "transition_levels": null, "formation_energy_with_fermi_level_at_valence_band_top_eV": null, "formation_energy_with_fermi_level_in_mid_gap_eV": null}, "structure": {"cell": {"a": 16.073, "b": 4.298, "c": 8.858, "beta": 114.34}, "sites": [["Rb", "4i", 0.1329, 0, 0.0414], ["Ag", "4i", 0.0604, 0, 0.4054], ["Ag", "4i", 0.3111, 0, 0.5865], ["Ag", "4i", 0.4025, 0, 0.3493], ["S", "4i", 0.1967, 0, 0.704], ["S", "4i", 0.4805, 0, 0.773]], "relaxed_in": "r²SCAN", "starting_structure": "a calculated one from the Materials Project"}, "ground_state": {"method": "r²SCAN", "program": "our DFT code", "energy_above_hull_meV_per_atom": 9, "magnetic_order": "none"}, "notes_on_the_results": {"notes": ["The band edges are HSE06's, by our DFT code, 1.1 eV apart. Aligned by the mean electrostatic potential, HSE06's valence-band top lies 0.45 eV below r²SCAN's, and its conduction-band bottom 0.13 eV above r²SCAN's, whose gap is 0.57 eV with the supercell's settings. Unless it is said below, a deep level stays put while those edges move, so its depth changes by that edge's shift.", "The defect's levels aren't settled, since at a charge of −1 the whole cell rearranged. Started from the same rearrangement, the perfect supercell gains nothing that matters in PBEsol, so the rearrangement is the defect's own, and reaches too far for this cell.", "The study goes on without counting those runs of the defect, so none of the numbers below is settled. That leaves no calculated state at a charge of −1, though one there may be stable. It may lie far lower, so any formation energy below may be far too high, and any charge beyond those that were calculated is a guess. As the Fermi level rises through the gap, the defect's charge goes from +1 to 0. (+1/0) is shallow: no deeper state of its electron was found, and a hydrogen-like model with a calculated band mass of 0.26 free-electron masses binds it by roughly 0.021 eV.", "At a charge of +1, it has 4 S at 2.79 to 2.92 Å and 3 Ag at 3.12 to 3.32 Å, where Ag had 3 S at 2.53 to 2.60 Å and 3 Ag at 2.94 to 3.02 Å.", "Formation energy, not settled: 1.41 eV with the Fermi level in mid-gap (0.84 eV at the valence-band top and 1.97 eV at the conduction-band bottom), under the conditions of growth that favour the defect most, with chemical potentials, counted from the elements at 0 K, of −4.33 eV for Sr and 0.00 eV for Ag, in equilibrium with elemental Ag, solid RbAgS from Alexandria, solid RbAg₅S₃ from the Materials Project and solid SrS from the Materials Project. These energies put the crystal 9 meV per atom above its competing phases of other formulas, which is within the functional's error, so it is taken as level with them, which narrows the chemical potentials' range or fixes them.", "At a charge of −1 at least one starting structure didn't settle, or rearranged the whole cell, and is left out. At a charge of −1 the extra electrons spread widely from each of the search's usual starting structures that settled in PBEsol, whose conduction band lies too low. So four distorted starting structures were relaxed again at a k-point where that band lies 0.61 eV higher. The lowest structure that kept those electrons localised is the best at that charge back at the usual k-point, but its distortion reaches too far for this cell. A DX centre isn't ruled out.", "These further numbers aren't settled. A state at a charge of −1 isn't counted, since the whole cell rearranged. If it is counted, then by r²SCAN's own states, at +1 and −1, the uncounted state at a charge of −1 misses being stable by 0.55 eV.", "The remaining notes are on the crystal's structure and ground state.", "Another structure of this formula, one from OQMD in space group P-3m1, lies 6 meV per atom below the crystal."], "on_the_method": {"known_error": "Twenty donors' levels were 0.15 eV from measured ones on average, but the seven deeper than 0.1 eV were 0.4 off and the worst 1.4; formation energies were 0.5 eV off for Schottky and Frenkel pairs, nearly all in halides, and a like calculation of neutral oxygen vacancies was 0.8 eV off."}}, "run_times": {"this_property": ["Our DFT code, r²SCAN single point (12 atoms, 36 k-points): 8 s on 4 vCPUs (AMD EPYC).", "Our DFT code, HSE06 single point with band energies (12 atoms, 60 k-points, bands at 3 k-points): 2.3 min on 16 vCPUs (AMD EPYC).", "Our DFT code, r²SCAN single point with band energies (12 atoms, 80 k-points, bands at 4 k-points): 14 s on 4 vCPUs (AMD EPYC).", "Our DFT code, r²SCAN DFPT Γ-point phonons, permittivity and Born charges with their ground state (12 atoms, 144 k-points, 576-point k-mesh for the density and further k-points of its own for the field's response): 3.9 min on 16 vCPUs (AMD EPYC).", "pydefect, finite-size charge corrections, 13 runs: 2 s each on 4 vCPUs (AMD EPYC), summing to 26 s.", "Its runs, timed or not, include those on the perfect crystal, and any on an element, but not those behind its hull of competing phases."]}}